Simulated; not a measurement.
{"formula": "Ti4Nb4Ru", "space_group": "Fmmm", "property": "optical response and colour of a metal", "method": {"name": "r²SCAN", "program": "dft", "known_error": "In our tests on 21 metals, its reflectance near 633 nm missed the measured one by 4 percentage points in the median, but by 19 to 28 in copper, TiN and AuAl₂, and in an earlier test by 38 in VN."}, "notes": ["The spectrum is that of independent particles, without local fields or spin–orbit coupling. The free electrons' damping isn't calculated, but taken as 0.1 eV. The transitions between bands are smeared by 0.1 eV, and their lifetimes, which would smooth peaks and dips, are left out.", "A reflectance is a flat surface's at normal incidence, and the colour is that of its mirror reflection in daylight. They and ε are means over polarisations. The film is free-standing and has that mean ε, and the sunlight is AM1.5G. The sphere is far smaller than the wavelength, and a value for a range is a mean over photon energy.", "The lowest plasmon is taken as the first energy at which ε₁ rises through zero with an ε₂ under 2, or under 5 if that zero is sharp. The strongest peak of energy loss can lie far higher. Over 8 eV ε₁ often grazes zero, so the plasmon can be many eV wide, and another zero could have counted. Its energy hasn't been tested against measurement."], "structure": {"cell": {"a": 4.437, "b": 9.833, "c": 13.946}, "sites": [["Ti", "8h", 0, 0.3482, 0], ["Ti", "8i", 0, 0, 0.3245], ["Nb", "16m", 0, 0.169, 0.1602], ["Ru", "4a", 0, 0, 0]], "relaxed_in": "r²SCAN", "starting_structure": "a calculated one from the Alexandria database"}, "values": {"unscreened_plasma_energy_of_free_electrons_eV": 3.46, "least_unscreened_plasma_energy_over_polarisations_eV": 3.3, "polarisation_of_plasmon_and_onset": "none, as they are those of the mean ε", "lowest_plasmon_eV": 10.24, "interband_onset_eV": null, "reflectance_percent": {"450 nm": 55, "550 nm": 57, "633 nm": 58, "650 nm": 59}, "permittivity_at_633_nm": {"ε1": -3.0, "ε2": 23}, "interband_ε2": {"0.5 eV": 129, "0.75 eV": 86, "1 eV": 55, "1.25 eV": 39, "1.5 eV": 33, "2 eV": 23, "3 eV": 20, "5 eV": 13}, "plasmonic_quality_−ε1/ε2_at_633_nm": 0.13, "colour_CIELAB": {"L*": 80, "a*": 0, "b*": 2, "C*": 2}, "sunlight_absorbed_by_an_opaque_piece_percent": 35, "daylight_through_a_10_nm_film_percent": 19, "width_of_hyperbolic_range_eV": 0.0, "absorption_of_a_small_sphere_in_water_um2_per_um3": {"400 to 700 nm": 12, "700 to 1350 nm": 3.8}, "mean_interband_ε2_from_800_to_2500_nm": 62}, "ground_state": {"method": "r²SCAN", "program": "dft", "energy_above_hull_meV_per_atom": 51, "magnetic_order": "none"}, "notes_on_the_results": {"notes": ["The free electrons' plasma energy is 3.46 eV (3.6 along a, 3.3 along b and 3.5 along c). With the transitions between bands, the lowest plasmon lies at 10.24 eV, where the mean ε₁ rises through zero and ε₂, with the free electrons' part, is 0.98.", "The mean ε₂ of the transitions between bands is already over 1 at 0.3 eV, the lowest energy that is looked at, so no onset is given. A clear window, in which it stays under 1 just above the plasmon, is looked for only where the plasmon lies under 5 eV.", "At 633 nm, depending on the polarisation, it reflects 61% along a, 59% along b and 55% along c, a contrast of 6 points.", "The absorption of a small sphere of it in water has no strong, clear peak between 0.5 and 5 eV, but rises to 37 μm² per μm³ by 5 eV. The sphere's plasmon needs ε₁ near −3.5 and a small ε₂.", "From 2.63 eV to 2.89 eV, ε₁ is negative for one polarisation and positive for another, and that is the widest of several such stretches. But to count as hyperbolic it has to be larger in size than ε₂ in both, and no such range is 0.05 eV wide. Within that stretch it comes nearest at 2.80 eV, where ε is −0.36 + 21i along a, 0.15 + 21i along b and −1.7 + 19i along c."]}, "run_times": {"this_property": ["r²SCAN single point with independent-particle optics (9 atoms, 480 k-points, 240-point k-mesh for the optics, 150 bands, k·p interpolation between the k-points): 1.9 min on 4 vCPUs (AMD EPYC)."]}}